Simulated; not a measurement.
{"formula": "Cd4AsTe2I", "space_group": "I-42m", "property": "Bader charges", "method": {"name": "r²SCAN+rVV10, with Bader's analysis of the density", "program": "our DFT code", "known_error": "In our tests on over 100 crystals, our DFT code's and VASP's mean charges of an element differed by 0.01 e in the median, and by about 0.3 e at most, in perchlorates, where our DFT code's match a calculation with all the electrons."}, "notes": ["A Bader charge is not an oxidation state: in a salt it's usually smaller, and in an alloy it also counts how the atoms share the space.", "Our own script averages the atoms' charges, and gives any maximum of the density on a bond between two like atoms of a non-metal or metalloid to those atoms.", "The values leave out spin–orbit coupling.", "The remaining notes are on the crystal's structure and ground state.", "Without spin–orbit coupling, a narrow gap in r²SCAN+rVV10 of a compound of Sb, Te, Hg or Tl can be too wide as well as too narrow.", "With spin–orbit coupling a gap in r²SCAN+rVV10 is usually too narrow, so it needn't be nearer the real one than the gap without."], "structure": {"cell": {"a": 6.471, "c": 12.959}, "sites": [["Cd", "8i", 0.2165, 0.2165, 0.125], ["As", "2a", 0, 0, 0], ["Te", "4d", 0, 0.5, 0.25], ["I", "2b", 0, 0, 0.5]], "relaxed_in": "r²SCAN+rVV10", "starting_structure": "a calculated one from the Alexandria database"}, "values": {"mean_charges_e": {"Cd": 0.61, "As": -0.72, "Te": -0.61, "I": -0.49}, "mean_basin_volumes_Å3": {"Cd": 25.0, "As": 33.9, "Te": 44.7, "I": 47.9}}, "ground_state": {"method": "r²SCAN+rVV10", "program": "our DFT code", "energy_above_hull_meV_per_atom": 15, "magnetic_order": "none"}, "run_times": {"this_property": ["Our DFT code, r²SCAN+rVV10 single point with Bader charges (8 atoms, 147 k-points): 50 s on 4 vCPUs (Intel Xeon)."]}}